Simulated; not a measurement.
{"formula": "C13H11N3O2Os", "space_group": "P-1", "property": "refractive index and optical absorption", "method": {"name": "r²SCAN+rVV10 by independent particles, moved to HSE06's gap, without excitons, local fields, phonons or spin–orbit coupling", "program": "dft", "known_error": "In our tests on three crystals of molecules or rare-gas atoms the refractive index was 6 to 9% too high, partly because their relaxed cells are denser than the measured ones."}, "notes": ["If p, d or f levels of Os form a band edge, spin–orbit coupling mixes them, which can brighten a weak or forbidden transition, though not one that parity forbids, and can shrink the spread between polarisations.", "If this gap lies between the filled and the empty d levels of Os, excitations within that shell can absorb light far below it.", "The onsets rest on HSE06's gap, which is too narrow in such crystals, and leave out excitons, which lower a real edge and so take back much of that error, or reverse it. In our two tests, that gap lay 0.3 and 0.4 eV above the measured edge of absorption.", "Coordinates of k are in the reciprocal axes of the conventional cell.", "The remaining notes are on the crystal's structure and ground state.", "In a crystal of molecules, the gap in r²SCAN+rVV10 was typically 35 to 45% narrower than by G₀W₀ in our tests."], "values": {"refractive_index_at_long_wavelengths": 1.96, "electronic_permittivity": 3.84, "refractive_index_at_589_nm": 2.05, "refractive_index_at_589_nm_by_polarisation": {"at 25° from a": 1.74, "at 21° from b": 2.12, "at 18° from c": 2.26}, "birefringence_at_long_wavelengths": 0.423, "birefringence_at_589_nm": 0.514, "abbe_number": 12, "onset_of_direct_absorption_at_1_per_μm_eV": 3.11, "onset_above_band_gap_eV": 0.07, "onset_of_direct_absorption_at_10_per_μm_eV": 3.13, "direct_absorption_at_589_nm_per_μm": 0, "efficiency_of_an_ideal_solar_cell_0.5_μm_thick_by_direct_absorption_percent": 3.3}, "structure": {"cell": {"a": 7.921, "b": 9.068, "c": 9.683, "alpha": 115.24, "beta": 96.84, "gamma": 103.94}, "sites": [["Os", "2i", 0.1625, 0.3091, 0.1298], ["C", "2i", 0.087, 0.4707, 0.2795], ["C", "2i", 0.1257, 0.8931, 0.2578], ["C", "2i", 0.1325, 0.986, 0.1721], ["C", "2i", 0.1637, 0.9763, 0.4196], ["C", "2i", 0.1798, 0.437, 0.023], ["C", "2i", 0.2042, 0.1552, 0.4987], ["C", "2i", 0.2051, 0.24, 0.4106], ["C", "2i", 0.2139, 0.9578, 0.9349], ["C", "2i", 0.2732, 0.8405, 0.8167], ["C", "2i", 0.3824, 0.1794, 0.8946], ["C", "2i", 0.3867, 0.8955, 0.739], ["C", "2i", 0.4337, 0.4562, 0.2618], ["C", "2i", 0.443, 0.0702, 0.7788], ["O", "2i", 0.0502, 0.5773, 0.3781], ["O", "2i", 0.2027, 0.5199, 0.9585], ["N", "2i", 0.1057, 0.8957, 0.0117], ["N", "2i", 0.1691, 0.1597, 0.251], ["N", "2i", 0.2677, 0.1267, 0.97], ["H", "2i", 0.0991, 0.7557, 0.1922], ["H", "2i", 0.163, 0.9036, 0.484], ["H", "2i", 0.2316, 0.2271, 0.6257], ["H", "2i", 0.2329, 0.7083, 0.7947], ["H", "2i", 0.2341, 0.3782, 0.4671], ["H", "2i", 0.4342, 0.805, 0.6504], ["H", "2i", 0.4247, 0.3158, 0.9303], ["H", "2i", 0.4594, 0.5953, 0.3161], ["H", "2i", 0.4683, 0.4263, 0.3576], ["H", "2i", 0.4671, 0.8794, 0.278], ["H", "2i", 0.4716, 0.5727, 0.8116]], "relaxed_in": "r²SCAN+rVV10", "starting_structure": "a measured one from the Crystallography Open Database"}, "ground_state": {"method": "r²SCAN+rVV10", "program": "dft", "energy_above_hull_meV_per_atom": 217, "magnetic_order": "none"}, "notes_on_the_results": {"notes": ["Every transition is moved up by 0.76 eV, which makes the least direct gap 3.11 eV, as in HSE06. The band gap in HSE06 is 3.04 eV, and without phonons nothing is absorbed between the two.", "The transition across r²SCAN+rVV10's least direct gap, at a point near k = (0.05, 0.36, −0.27), is weak: its Kane energy 2|p|²/m is 0.12 eV, as a mean over polarisations. The first transition at that point whose mean Kane energy is 1 eV or more lies 1.64 eV higher. But absorption is strong just above that gap, so the transition across the least direct gap doesn't describe the edge.", "Some polarisation reaches 1 per μm at 3.11 eV, and at 3.88 eV all of them do, a spread of 0.77 eV. The first polarisation lies at 22° from c and the last at 28° from a, 89° apart.", "Up to 10 eV, the mean ε₂, smoothed by 0.1 eV, has 6 peaks, of which the lowest in energy and the most prominent are 1.3 at 3.4 eV, 3.5 at 5.5 eV, 6.4 at 6.5 eV and 3.3 at 7.2 eV.", "Sunlight (AM1.5G) offers 1.6 mA/cm² above the band gap of 3.04 eV, of which a film 500 nm thick on a mirror, with no reflection at its front, absorbs 1.3 by direct transitions. With only the radiative loss of a perfect absorber with that gap, a film's efficiency would be 3.3%."]}, "run_times": {"this_property": ["HSE06 single point with band energies (60 atoms, 3×3×3 k-mesh, bands at 10 k-points): 87 s on 32 vCPUs (Intel Xeon).", "r²SCAN+rVV10 single point with independent-particle optics (60 atoms, 36 k-points, 260 bands, k·p interpolation between the k-points): 63 s on 16 vCPUs (Intel Xeon).", "r²SCAN+rVV10 single point with independent-particle optics (60 atoms, 36 k-points, 1 k-point for the optics, 88 empty bands): 50 s on 16 vCPUs (Intel Xeon).", "Together these used 77 vCPU-minutes."]}}